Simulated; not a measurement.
{"formula": "C5H5NO5S", "space_group": "P2_12_12_1", "property": "refractive index and optical absorption", "method": {"name": "r²SCAN+rVV10 by independent particles, moved to HSE06's gap, without excitons, local fields, phonons or spin–orbit coupling", "program": "dft", "known_error": "In our tests on three crystals of molecules or rare-gas atoms the refractive index was 6 to 9% too high, partly because their relaxed cells are denser than the measured ones."}, "notes": ["Local fields, which are strong in a molecule or a molecular ion, would lower the index most along its bonds, and can halve the birefringence, though they hardly changed a carbonate's.", "The onsets rest on HSE06's gap, which is too narrow in such crystals, and leave out excitons, which lower a real edge and so take back much of that error, or reverse it. In our two tests, that gap lay 0.3 and 0.4 eV above the measured edge of absorption.", "Coordinates of k are in the reciprocal axes of the conventional cell.", "The remaining notes are on the crystal's structure and ground state.", "In a crystal of molecules, the gap in r²SCAN+rVV10 was typically 35 to 45% narrower than by G₀W₀ in our tests."], "structure": {"cell": {"a": 6.318, "b": 6.445, "c": 16.318}, "sites": [["C", "4a", 0.0989, 0.0772, 0.3229], ["C", "4a", 0.1269, 0.1186, 0.4139], ["C", "4a", 0.1605, 0.7581, 0.384], ["C", "4a", 0.1837, 0.9164, 0.451], ["C", "4a", 0.2251, 0.8367, 0.7704], ["H", "4a", 0.0535, 0.6326, 0.1988], ["H", "4a", 0.0354, 0.2375, 0.4443], ["H", "4a", 0.1488, 0.8706, 0.5133], ["H", "4a", 0.2066, 0.6701, 0.779], ["H", "4a", 0.2459, 0.8747, 0.7061], ["O", "4a", 0.0305, 0.9447, 0.7936], ["O", "4a", 0.1066, 0.8537, 0.3133], ["O", "4a", 0.1283, 0.1984, 0.61], ["O", "4a", 0.1728, 0.5725, 0.389], ["O", "4a", 0.187, 0.5772, 0.5984], ["N", "4a", 0.1576, 0.9163, 0.9443], ["S", "4a", 0.0506, 0.4061, 0.616]], "relaxed_in": "r²SCAN+rVV10", "starting_structure": "a measured one from the Crystallography Open Database"}, "values": {"refractive_index_at_long_wavelengths": 1.63, "electronic_permittivity": 2.65, "refractive_index_at_589_nm": 1.64, "refractive_index_at_589_nm_by_polarisation": {"along a": 1.62, "along b": 1.71, "along c": 1.6}, "birefringence_at_long_wavelengths": 0.111, "birefringence_at_589_nm": 0.118, "abbe_number": 64, "onset_of_direct_absorption_at_1_per_μm_eV": 6.38, "onset_above_band_gap_eV": 0.13, "onset_of_direct_absorption_at_10_per_μm_eV": 7.03, "direct_absorption_at_589_nm_per_μm": 0, "efficiency_of_an_ideal_solar_cell_0.5_μm_thick_by_direct_absorption_percent": 0.0}, "ground_state": {"method": "r²SCAN+rVV10", "program": "dft", "energy_above_hull_meV_per_atom": 353, "magnetic_order": "none"}, "notes_on_the_results": {"notes": ["Every transition is moved up by 1.31 eV, which makes the least direct gap 6.37 eV, as in HSE06. The band gap in HSE06 is 6.25 eV, and without phonons nothing is absorbed between the two.", "The transition across r²SCAN+rVV10's least direct gap, at a point near k = (0, 0.3, 0), is weak: its Kane energy 2|p|²/m is 0.02 eV, as a mean over polarisations (0.03 along a, 0.02 along b and 0.01 along c). That is summed over the 2 transitions within about 0.03 eV of the lowest. The first transition at that point whose mean Kane energy is 1 eV or more lies 1.04 eV higher.", "The polarisations' onsets lie close together: their spread, from where one reaches 1 per μm to where all do, is 0.03 eV.", "Up to 13 eV, the mean ε₂, smoothed by 0.1 eV, has peaks of 2.5 at 7.5 eV, 2.4 at 10.5 eV and 3.1 at 11.8 eV.", "The remaining notes are on the crystal's structure and ground state.", "Its volume ends 7% smaller than in the measured structure from which it began. The calculation leaves out thermal and zero-point expansion."]}, "run_times": {"this_property": ["HSE06 single point with band energies (68 atoms, 8 k-points, bands at 6 k-points): 49 s on 16 vCPUs (AMD EPYC).", "r²SCAN+rVV10 single point with independent-particle optics (68 atoms, 36 k-points, 18-point k-mesh for the optics, 294 bands, k·p interpolation between the k-points): 79 s on 16 vCPUs (Intel Xeon).", "r²SCAN+rVV10 single point with independent-particle optics (68 atoms, 36 k-points, 1 k-point for the optics, 110 empty bands): 61 s on 16 vCPUs (Intel Xeon).", "Together these used 50 vCPU-minutes."]}}